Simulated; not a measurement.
{"formula": "Y2MnCo3", "space_group": "P6_3/mmc", "property": "magnetocrystalline anisotropy and orbital moments", "method": {"name": "r²SCAN with spin–orbit coupling, in the projected form, by second variation, summed by tetrahedra, without the spins' canting", "program": "dft", "known_error": "On 20 ferromagnetic metals in our tests, given their measured structures and orders, it had the measured easy direction for 16 and the anisotropy constant within a factor of two for 10, but another order can reverse its sign. r²SCAN has no unique form for spins that can tilt. On 60 random magnets with small cells, in the DFT code but with smearing, older PAW data and coarser k-meshes, the spin–orbit part in its multicollinear form, which we trust less, differed from the projected form's by a median of 21%, and had the other sign for 6."}, "notes": ["The anisotropy field is 2K/M, the magnetic hardness is √(K/μ₀M²), and the bound on the energy product is for a coercivity as large as that field.", "The anisotropy is for 0 K, and includes the dipolar energy. We haven't tested the orbital moments against measurements.", "The remaining notes are on the crystal's structure and ground state.", "r²SCAN puts the magnetic metals Cr, Fe and Co too low in energy beside many of their compounds, so one that has been made can seem unstable, most of all where that element is among its competing phases.", "r²SCAN can give a metal moments that are too large, or that the real one lacks, and can choose the wrong order."], "structure": {"cell": {"a": 5.13, "c": 8.647}, "sites": [["Y", "4f", "1/3", "2/3", 0.0665], ["Mn", "2a", 0, 0, 0], ["Co", "6h", 0.8327, 0.6654, 0.25]], "relaxed_in": "r²SCAN", "starting_structure": "a calculated one from the Alexandria database"}, "values": {"anisotropy_constant_MJ_per_m3": 0.66, "anisotropy_energy_meV_per_magnetic_atom": 0.1, "easy_axis": "c", "direction_is_clear_of_the_k_point_error": true, "anisotropy_field_T": 2.0, "magnetic_hardness_parameter": 1.12, "bound_on_the_energy_product_kJ_per_m3": 130, "spin_magnetisation_T": 0.81, "orbital_moments_μB": {"spins along c": {"Y": -0.01, "Mn": -0.005, "Co": 0.09}, "spins along a": {"Y": -0.013, "Mn": 0.015, "Co": 0.081}}}, "ground_state": {"method": "r²SCAN", "program": "dft", "energy_above_hull_meV_per_atom": 74, "magnetic_order": "ferromagnetic"}, "notes_on_the_results": {"notes": ["Spin–orbit coupling is added to the collinear state by second variation. In r²SCAN the spin moments within atomic spheres are Y −0.36, Mn 3.44, Co 1.77 μB. The magnetic atoms are taken to be those of Mn and Co.", "The easy axis is c. Spins at right angles to it, along a, cost 0.101 meV per magnetic atom more, so K = 0.66 MJ/m³, to within about 0.03 from the k-points and how they are summed.", "In meV per magnetic atom, the energy along a less that along c is made of +0.074 from spin–orbit coupling in second variation with smearing, +0.003 from removing the smearing and +0.024 from the dipolar fields between the atoms (without a sample's shape). Half the change in each element's spin–orbit energy is Y −0.015, Mn −0.058, Co +0.147. That splits what two elements cause together equally between them, and would add up to the first part if second order were exact.", "Orbital moments are means over a site's atoms, projected on orthogonalised (Löwdin) atomic orbitals, in second variation, and positive where parallel to the atom's spin.", "The dipolar part is summed over the spin density of the run without spin–orbit coupling. It leaves out each atom's field on itself, taking an atom to be all the points that lie nearest to it. With touching spheres as the atoms, it would be +0.023 meV per magnetic atom, in place of +0.024.", "In its projected form, r²SCAN sees the spin density only along the direction that is being tested, so a tilt of the spins away from that direction has no exchange field. Symmetry lets the spins cant when they lie along some of these directions. The projected form leaves out the energy of that canting, which can exceed the whole anisotropy, and reverse its sign.", "The finest k-mesh has 2,560 points. The directions' energies are summed on it by tetrahedra, which have no smearing but converge more slowly with the k-mesh. The density, the spin and orbital moments and the elements' shares have a Gaussian smearing of 0.1 eV. The PAW data and the cutoff, of 561 eV, are the defaults of the DFT code."]}, "run_times": {"this_property": ["r²SCAN single point (12 atoms, 320 k-points, spin-polarised): 24 s on 4 vCPUs (Intel Xeon).", "NumPy and SciPy, dipolar sum over the spin density: 8 s on 4 vCPUs (Intel Xeon).", "r²SCAN single point with force-theorem magnetic anisotropy, continued from the converged state (12 atoms, 320 k-points, 2,560-point k-mesh for the non-self-consistent bands, spin-polarised): 4.3 min on 4 vCPUs (Intel Xeon).", "Together these used 19 vCPU-minutes."]}}